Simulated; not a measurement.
{"formula": "CsDy(C2O4)(SO4)·H2O", "space_group": "P2_1/c", "property": "effective masses", "method": {"name": "r²SCAN+rVV10 without spin–orbit coupling or phonons, as the bare bands' conductivity masses, averaged over each edge's carriers at 300 K", "program": "Our DFT code and BoltzTraP2 26.3.1"}, "notes": ["A carrier's mass is the harmonic mean over directions.", "The distance to the next band is the least at one k-point, among the states within 0.1 eV of the edge.", "A density-of-states mass gives the effective density of states at 300 K, and can lie under the conductivity mass where a band isn't parabolic.", "Real 4f levels, which are left out, can lie within the gap, and then take the place of a band edge.", "Values are capped at 50 mₑ. A heavier mass is only rough, and the interpolation's noise can make it far too light.", "The remaining notes are on the crystal's structure and ground state.", "Dy is calculated as trivalent, with its 4f electrons held in the core, so their moment and levels are left out. Its PAW file is pslibrary's, regenerated with an added f projector that was set by agreement with VASP.", "The gap in r²SCAN+rVV10 is usually too narrow, but the 4f levels that are left out, above all Pr's and Tb's, can really lie inside a wide gap, and make the real one narrower still."], "caution": "Some of these results are doubtful; see the notes after them.", "structure": {"cell": {"a": 8.047, "b": 11.855, "c": 9.158, "beta": 107.4}, "sites": [["Cs", "4e", 0.0651, 0.1821, 0.0908], ["Dy", "4e", 0.3654, 0.594, 0.1723], ["H", "4e", 0.3294, 0.1346, 0.4333], ["H", "4e", 0.4234, 0.2501, 0.4435], ["C", "4e", 0.0409, 0.0481, 0.4663], ["C", "4e", 0.4291, 0.0459, 0.9785], ["S", "4e", 0.2883, 0.6195, 0.7825], ["O", "4e", 0.0594, 0.6105, 0.1312], ["O", "4e", 0.1377, 0.558, 0.6883], ["O", "4e", 0.2035, 0.0579, 0.519], ["O", "4e", 0.255, 0.6632, 0.9233], ["O", "4e", 0.3114, 0.0349, 0.855], ["O", "4e", 0.3286, 0.7165, 0.6968], ["O", "4e", 0.3929, 0.1826, 0.3801], ["O", "4e", 0.446, 0.1257, 0.0737], ["O", "4e", 0.4434, 0.5448, 0.8299]], "relaxed_in": "r²SCAN+rVV10", "starting_structure": "a measured one from the Crystallography Open Database"}, "values": {"electron_mass_mₑ": 21, "electron_masses_by_direction_mₑ": {"along b": 15, "at 2° from c": 20, "at 2° from the normal to the bc plane": 36}, "electron_density_of_states_mass_mₑ": 9.1, "effective_density_of_conduction_states_at_300_K_per_cm3": 6.9e+20, "conduction_bottom_at": "Γ", "distance_to_the_next_conduction_band_eV": 0.0, "hole_mass_mₑ": 15, "hole_masses_by_direction_mₑ": {"at 4° from c": 9.0, "along b": 13, "at 4° from the normal to the bc plane": "over 50"}, "hole_density_of_states_mass_mₑ": 10, "effective_density_of_valence_states_at_300_K_per_cm3": 8.3e+20, "valence_top_at": "Γ", "distance_to_the_next_valence_band_eV": 0.0}, "ground_state": {"method": "r²SCAN+rVV10", "program": "our DFT code", "energy_above_hull_meV_per_atom": 11, "magnetic_order_without_4f_moments": "none"}, "notes_on_the_results": {"notes": ["Holes, whose edge lies at Γ: 9.04 mₑ at 4° from c, 13.3 along b and 77 at 4° from the normal to the bc plane, with a harmonic mean of 15.1. Their density-of-states mass, with all bands and valleys, is 10.3 mₑ. At the edge's own wavevector, the next band lies 0.08 eV lower. Among the states within 0.1 eV of the edge, that vertical distance falls to zero."], "on_the_method": {"known_error": "We have no test on bands as narrow as its electrons' and holes', whose masses depend strongly on the functional, and whose real carriers often hop as small polarons."}}, "run_times": {"this_property": ["Our DFT code, r²SCAN+rVV10 single point with band energies, 5 runs (64 atoms, 12 k-points): from 15 s (bands at 26 k-points) to 3.2 min (bands at 320 k-points) on 16 vCPUs, summing to 8.4 min.", "BoltzTraP2, band interpolation and Boltzmann transport (64 atoms, 18 bands, 170 irreducible k-points): 4 s on 4 vCPUs (Intel Xeon).", "Together these used 2.2 vCPU-hours."]}}